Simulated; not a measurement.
{"title": "Infrared bands before and after a step. Dissociative adsorption, on bare α-quartz SiO₂(0001), closed by siloxane bridges: SiMe₃(NMe₂) dissociates at its bond to NMe₂", "sort": "dissociative adsorption", "process": "Steps of this sort occur in an inhibitor's adsorption for area-selective deposition. These molecules and this surface are one of many combinations that were calculated for comparison, and need not be a working process.", "equation": "SiMe₃(NMe₂) → SiMe₃* + NMe₂*", "notation": "A star marks what is bound to the surface. Me is methyl and NMe₂ is dimethylamido.", "surface": "bare α-quartz SiO₂(0001), closed by siloxane bridges", "molecules": ["SiMe₃(NMe₂), (dimethylamino)trimethylsilane (DMATMS)"], "series": [{"series": "on several surfaces: SiMe₃(NMe₂) dissociates at its bond to NMe₂", "what_changes": "the surface", "here": "bare α-quartz SiO₂(0001), closed by siloxane bridges"}, {"series": "on bare α-quartz SiO₂(0001), closed by siloxane bridges: a precursor of Si dissociates at its bond to NMe₂", "what_changes": "the rest of the precursor", "here": "SiMe₃(NMe₂)"}], "method": {"structures": "The slab was cut from the bulk crystal, with five planes of Si. Its lowest layers are held at the bulk's places, and their cut bonds are capped with OH. Its top was annealed with the learned potential PET-MAD-S 1.6, and r²SCAN+rVV10 then chose among several forms. The cell has r²SCAN+rVV10's own lattice constants. Its highest filled level lies at its back. A learned potential (or in a few steps a rule) proposed the step's product, and r²SCAN+rVV10 in our DFT code relaxed it and the surface before the step. Lower forms may exist. The periodic cell is 12.88 by 12.88 Å at 120°, with about 10 Å of vacuum along z. For this record each method relaxed all but the 56 held atoms again, in that same cell, by our quasi-Newton optimiser on VASP's forces, to 0.015 eV/Å unless a doubt says otherwise.", "dft": "Plane-wave PAW DFT in VASP 6.6.1, with a cutoff of 520 eV, the Γ point alone, Gaussian smearing of 0.01 eV, a dipole correction, and no spin unless a note says so. A value is r²SCAN+rVV10's unless it names another method.", "vibrations": "Each method's force constants are from central differences of its forces, at ±0.03 Å, or ±0.015 Å for an H on C, N, O, F or another H. Only the atoms whose positions are listed move: the added and the reacting groups, some other groups whose bond to H the step stretches, shortens or turns, and some of the atoms that hold them. The others are held in place, and atoms that a translation of the slab relates share their constants.", "bands": "A band gathers nearby modes with one assignment, and gives their summed intensity and their mean wavenumber, weighted by the intensities of r²SCAN+rVV10's modes. Another method's modes, and those with every moving H replaced by D, are matched by overlap, and left out where that is poor. Modes under 300 cm⁻¹ aren't given, nor the slab's own, nor most that are dark because like groups move out of phase. A band's coupling is the kinetic energy that the held neighbours would have as free masses, as a share of its own. It's stated from 4%, where the band is less sure, and the band is left out from 8%, or from 30% for a ligand's own motion. Some that are given still lie among the slab's own phonons, and would mix with them.", "assignments": "Our code makes the assignments, by each bond's share of the potential energy and the bends' kinetic energies. Shares are rough for bends, and for bonds in a ring or a bridge, so a name with a share under half is unsure too. “On” lists a group's bonded neighbours, and a dash says nothing of a bond's order. Symmetric and antisymmetric compare a bridge's bonds to like atoms, and otherwise the like bonds of the atom that is named first. A skeletal bend changes the directions of the named atom's bonds to heavy atoms. Its share is scaled down above 1100 cm⁻¹, where such motion is mostly recoil. A force constant is the Cartesian one between the bond's two atoms, along the bond, and not a valence one.", "intensities": "An intensity is the usual double-harmonic one, per mole of cells, for only the named directions of the field. The normal one is from the slope of the whole cell's dipole, so it includes the slab's screening, and is that for a field in the vacuum. The in-plane one sums both directions, from PBEsol's Born charges by perturbation theory, with no dipole correction. These are rough on so few k-points, and what their sum misses zero by is taken off the slab's own heavy atoms. ", "anharmonicity": "“With anharmonicity” is an estimate for stretches of H, which takes each bond as a Morse oscillator whose exponent is from DFT's forces at ±0.06 Å, with one exponent for all of a carbon's H. It's rough for hydrogen-bonded groups."}, "known_errors": ["Against 27 measured bands of groups on oxides and nitrides, mostly as powders or films, r²SCAN+rVV10's wavenumbers (with anharmonicity for stretches of H, and otherwise harmonic) are a median 1.5% off, or 27 cm⁻¹, with 11 too high. 25 are within 6%, and the worst is 9% off. Of 24 differences of 20 cm⁻¹ or more between like bands, 19 have the right sign, and their median error is 60%. 2 more measured bands couldn't be matched with a calculated one. 1 hadn't finished, and couldn't turn the verdict. That missed our marks, which were a median of 2.5%, nine in ten within 6%, four signs in five, and differences to 50%.", "Intensities weren't checked on surfaces. In 21 measured bands of 8 small gases, r²SCAN+rVV10's are a median 18% off, and lie between 0.7 and 1.6 times the measured ones, which are themselves unsure by 10 to 20%.", "On 10 structures, letting one more shell of atoms move moved the bands above 1200 cm⁻¹ by a median of under 0.1% (at most 0.9%), and moved or split the lower ones by a median 0.7% (at most 7.4%). The former's intensities of over 10 km/mol changed by a median of under 1% (at most 87%).", "On 10 structures, a cutoff of 800 eV with finer grids (or on a metal a finer k-mesh and semicore shells) moved the bands above 1200 cm⁻¹ by a median 0.4% (at most 0.9%), and moved or split the lower ones by a median 0.2% (at most 2.1%). The former's intensities of over 10 km/mol changed by a median 3% (at most 25%).", "Wavenumbers are unscaled, and are for this one structure at rest, with its periodic images moving in phase. Overtones, Fermi resonances, line widths, temperature, other conformers and sites, and coupling to groups that are held are all left out."], "after_the_step": {"moving_atoms": "Si₃C₅H₁₅NO", "modes_given": "47 of 75", "bands": [{"assignment": "C–H stretch of CH₃ on N", "at": "C140", "modes": 1, "harmonic_per_cm": {"r²SCAN+rVV10": 3180, "rev-vdW-DF2": 3087, "PBEsol": 3087}, "with_anharmonicity_per_cm": 3057, "harmonic_with_D_per_cm": 2349, "normal_intensity_km_per_mol": {"r²SCAN+rVV10": 0.2, "rev-vdW-DF2": 0.1, "PBEsol": 0.0}, "in_plane_intensity_km_per_mol": {"PBEsol": 6.2}, "bond_Å": {"r²SCAN+rVV10": 1.085, "rev-vdW-DF2": 1.094, "PBEsol": 1.097}, "force_constant_eV_per_Å2": 31.5}, {"assignment": "antisymmetric C–H stretch of CH₃ on N", "at": "C142", "modes": 1, "harmonic_per_cm": {"r²SCAN+rVV10": 3137, "rev-vdW-DF2": 3049, "PBEsol": 3057}, "with_anharmonicity_per_cm": 3011, "harmonic_with_D_per_cm": 2321, "normal_intensity_km_per_mol": {"r²SCAN+rVV10": 0.8, "rev-vdW-DF2": 0.7, "PBEsol": 0.4}, "in_plane_intensity_km_per_mol": {"PBEsol": 4.8}, "bond_Å": {"r²SCAN+rVV10": 1.088, "rev-vdW-DF2": 1.097, "PBEsol": 1.1}, "force_constant_eV_per_Å2": 30.7}, {"assignment": "antisymmetric C–H stretch of CH₃ on Si", "at": "C128 C132 C136", "modes": 6, "harmonic_per_cm": {"r²SCAN+rVV10": 3104, "rev-vdW-DF2": 3016, "PBEsol": 3044}, "range_per_cm": [3093, 3139], "by_field_per_cm": {"normal": 3100, "in_plane": 3109}, "with_anharmonicity_per_cm": 2977, "harmonic_with_D_per_cm": 2296, "normal_intensity_km_per_mol": {"r²SCAN+rVV10": 19, "rev-vdW-DF2": 18, "PBEsol": 9.5}, "in_plane_intensity_km_per_mol": {"PBEsol": 17}, "bond_Å": {"r²SCAN+rVV10": 1.093, "rev-vdW-DF2": 1.102, "PBEsol": 1.103}, "force_constant_eV_per_Å2": 30.3}, {"assignment": "antisymmetric C–H stretch of CH₃ on N", "at": "C140 C142", "modes": 2, "harmonic_per_cm": {"r²SCAN+rVV10": 3025, "rev-vdW-DF2": 2934, "PBEsol": 2946}, "range_per_cm": [3024, 3031], "with_anharmonicity_per_cm": 2900, "harmonic_with_D_per_cm": 2239, "normal_intensity_km_per_mol": {"r²SCAN+rVV10": 14, "rev-vdW-DF2": 17, "PBEsol": 13}, "in_plane_intensity_km_per_mol": {"PBEsol": 100}, "bond_Å": {"r²SCAN+rVV10": 1.097, "rev-vdW-DF2": 1.106, "PBEsol": 1.108}, "force_constant_eV_per_Å2": 28.5}, {"assignment": "symmetric C–H stretch of CH₃ on Si", "at": "C128 C132 C136", "modes": 3, "harmonic_per_cm": {"r²SCAN+rVV10": 3021, "rev-vdW-DF2": 2940, "PBEsol": 2953}, "range_per_cm": [3014, 3027], "with_anharmonicity_per_cm": 2894, "harmonic_with_D_per_cm": 2171, "normal_intensity_km_per_mol": {"r²SCAN+rVV10": 11, "rev-vdW-DF2": 10, "PBEsol": 3.5}, "in_plane_intensity_km_per_mol": {"PBEsol": 5.1}, "bond_Å": {"r²SCAN+rVV10": 1.094, "rev-vdW-DF2": 1.103, "PBEsol": 1.103}, "force_constant_eV_per_Å2": 30.2}, {"assignment": "symmetric C–H stretch of CH₃ on N", "at": "C140 C142", "modes": 2, "harmonic_per_cm": {"r²SCAN+rVV10": 2978, "rev-vdW-DF2": 2894, "PBEsol": 2902}, "range_per_cm": [2974, 2981], "by_field_per_cm": {"normal": 2981, "in_plane": 2976}, "with_anharmonicity_per_cm": 2854, "harmonic_with_D_per_cm": 2144, "normal_intensity_km_per_mol": {"r²SCAN+rVV10": 44, "rev-vdW-DF2": 39, "PBEsol": 43}, "in_plane_intensity_km_per_mol": {"PBEsol": 63}, "bond_Å": {"r²SCAN+rVV10": 1.098, "rev-vdW-DF2": 1.107, "PBEsol": 1.109}, "force_constant_eV_per_Å2": 28.3}, {"assignment": "antisymmetric deformation of CH₃ on N", "at": "C140 C142", "modes": 4, "harmonic_per_cm": {"r²SCAN+rVV10": 1496, "rev-vdW-DF2": 1450, "PBEsol": 1425}, "range_per_cm": [1480, 1519], "by_field_per_cm": {"normal": 1506, "in_plane": 1494}, "harmonic_with_D_per_cm": 1076, "normal_intensity_km_per_mol": {"r²SCAN+rVV10": 11, "rev-vdW-DF2": 9.7, "PBEsol": 13}, "in_plane_intensity_km_per_mol": {"PBEsol": 46}}, {"assignment": "umbrella of CH₃ on N", "at": "C140 C142", "share_percent": 72, "mixed_with": "antisymmetric deformation of CH₃ on N (15%)", "modes": 2, "harmonic_per_cm": {"r²SCAN+rVV10": 1459, "rev-vdW-DF2": 1418, "PBEsol": 1393}, "range_per_cm": [1433, 1464], "harmonic_with_D_per_cm": 1121, "normal_intensity_km_per_mol": {"r²SCAN+rVV10": 0.3, "rev-vdW-DF2": 0.6, "PBEsol": 0.2}, "in_plane_intensity_km_per_mol": {"PBEsol": 3.1}}, {"assignment": "antisymmetric deformation of CH₃ on Si", "at": "C128 C132 C136", "modes": 6, "harmonic_per_cm": {"r²SCAN+rVV10": 1449, "rev-vdW-DF2": 1409, "PBEsol": 1383}, "range_per_cm": [1428, 1455], "harmonic_with_D_per_cm": 1044, "normal_intensity_km_per_mol": {"r²SCAN+rVV10": 7.9, "rev-vdW-DF2": 7.2, "PBEsol": 9.5}, "in_plane_intensity_km_per_mol": {"PBEsol": 5.5}}, {"assignment": "rock of CH₃ on N", "at": "C140 C142", "share_percent": 51, "mixed_with": "antisymmetric deformation of CH₃ on N (16%)", "modes": 1, "harmonic_per_cm": {"r²SCAN+rVV10": 1307, "rev-vdW-DF2": 1267, "PBEsol": 1264}, "normal_intensity_km_per_mol": {"r²SCAN+rVV10": 23, "rev-vdW-DF2": 21, "PBEsol": 21}, "in_plane_intensity_km_per_mol": {"PBEsol": 16}}, {"assignment": "umbrella of CH₃ on Si", "at": "C128 C132 C136", "modes": 3, "harmonic_per_cm": {"r²SCAN+rVV10": 1265, "rev-vdW-DF2": 1237, "PBEsol": 1208}, "range_per_cm": [1260, 1274], "by_field_per_cm": {"normal": 1270, "in_plane": 1264}, "harmonic_with_D_per_cm": 1007, "normal_intensity_km_per_mol": {"r²SCAN+rVV10": 17, "rev-vdW-DF2": 15, "PBEsol": 19}, "in_plane_intensity_km_per_mol": {"PBEsol": 100}}, {"assignment": "antisymmetric N–C stretch of CH₃ on N", "at": "C140 C142", "share_percent": 52, "mixed_with": "rock of CH₃ on N (31%)", "modes": 1, "harmonic_per_cm": {"r²SCAN+rVV10": 1190, "rev-vdW-DF2": 1162, "PBEsol": 1186}, "harmonic_with_D_per_cm": 1172, "normal_intensity_km_per_mol": {"r²SCAN+rVV10": 0.0, "rev-vdW-DF2": 0.1, "PBEsol": 0.1}, "in_plane_intensity_km_per_mol": {"PBEsol": 91}, "bond_Å": {"r²SCAN+rVV10": 1.456, "rev-vdW-DF2": 1.46, "PBEsol": 1.451}, "force_constant_eV_per_Å2": 19.9}, {"assignment": "rock of CH₃ on N", "at": "C140 C142", "share_percent": 75, "modes": 1, "harmonic_per_cm": {"r²SCAN+rVV10": 1157, "rev-vdW-DF2": 1126, "PBEsol": 1113}, "harmonic_with_D_per_cm": 928, "normal_intensity_km_per_mol": {"r²SCAN+rVV10": 1.0, "rev-vdW-DF2": 0.7, "PBEsol": 1.1}, "in_plane_intensity_km_per_mol": {"PBEsol": 4.0}}, {"assignment": "rock of CH₃ on N", "at": "C140 C142", "modes": 1, "harmonic_per_cm": {"r²SCAN+rVV10": 1118, "rev-vdW-DF2": 1084, "PBEsol": 1070}, "harmonic_with_D_per_cm": 855, "normal_intensity_km_per_mol": {"r²SCAN+rVV10": 0.0, "rev-vdW-DF2": 0.0, "PBEsol": 0.2}, "in_plane_intensity_km_per_mol": {"PBEsol": 1.7}}, {"assignment": "antisymmetric Si–O stretch of O on two Si", "at": "O76", "modes": 1, "harmonic_per_cm": {"r²SCAN+rVV10": 1093, "rev-vdW-DF2": 1056, "PBEsol": 1062}, "harmonic_with_D_per_cm": 1094, "normal_intensity_km_per_mol": {"r²SCAN+rVV10": 190, "rev-vdW-DF2": 180, "PBEsol": 180}, "in_plane_intensity_km_per_mol": {"PBEsol": 240}, "bond_Å": {"r²SCAN+rVV10": 1.607, "rev-vdW-DF2": 1.62, "PBEsol": 1.618}, "force_constant_eV_per_Å2": 28.8}, {"assignment": "rock of CH₃ on N", "at": "C140 C142", "share_percent": 66, "mixed_with": "antisymmetric N–C stretch of CH₃ on N (26%)", "modes": 1, "harmonic_per_cm": {"r²SCAN+rVV10": 1081, "rev-vdW-DF2": 1049, "PBEsol": 1040}, "harmonic_with_D_per_cm": 838, "normal_intensity_km_per_mol": {"r²SCAN+rVV10": 0.2, "rev-vdW-DF2": 1.0, "PBEsol": 0.0}, "in_plane_intensity_km_per_mol": {"PBEsol": 2.7}}, {"assignment": "symmetric N–C stretch of CH₃ on N", "at": "C140 C142", "share_percent": 51, "mixed_with": "rock of CH₃ on N (29%); Si–N stretch of N on two C and Si (16%)", "modes": 1, "harmonic_per_cm": {"r²SCAN+rVV10": 1020, "rev-vdW-DF2": 990, "PBEsol": 1000}, "harmonic_with_D_per_cm": 853, "normal_intensity_km_per_mol": {"r²SCAN+rVV10": 43, "rev-vdW-DF2": 39, "PBEsol": 32}, "in_plane_intensity_km_per_mol": {"PBEsol": 22}, "bond_Å": {"r²SCAN+rVV10": 1.456, "rev-vdW-DF2": 1.46, "PBEsol": 1.451}, "force_constant_eV_per_Å2": 19.9}, {"assignment": "rock of CH₃ on Si", "at": "C128 C132 C136", "share_percent": 73, "modes": 3, "harmonic_per_cm": {"r²SCAN+rVV10": 859, "rev-vdW-DF2": 842, "PBEsol": 832}, "range_per_cm": [853, 876], "by_field_per_cm": {"normal": 875, "in_plane": 856}, "harmonic_with_D_per_cm": 747, "normal_intensity_km_per_mol": {"r²SCAN+rVV10": 72, "rev-vdW-DF2": 69, "PBEsol": 73}, "in_plane_intensity_km_per_mol": {"PBEsol": 360}}, {"assignment": "rock of CH₃ on Si", "at": "C128 C132 C136", "share_percent": 59, "mixed_with": "antisymmetric Si–C stretch of CH₃ on Si (27%)", "modes": 2, "harmonic_per_cm": {"r²SCAN+rVV10": 767, "rev-vdW-DF2": 752, "PBEsol": 743}, "harmonic_with_D_per_cm": 625, "normal_intensity_km_per_mol": {"r²SCAN+rVV10": 3.5, "rev-vdW-DF2": 2.7, "PBEsol": 2.1}, "in_plane_intensity_km_per_mol": {"PBEsol": 68}}, {"assignment": "Si–N stretch of N on two C and Si", "at": "N141", "share_percent": 44, "mixed_with": "symmetric N–C stretch of CH₃ on N (28%); motion of the slab's own bonds (21%)", "coupling_percent": 7, "modes": 1, "harmonic_per_cm": {"r²SCAN+rVV10": 701, "rev-vdW-DF2": 677, "PBEsol": 686}, "harmonic_with_D_per_cm": 663, "normal_intensity_km_per_mol": {"r²SCAN+rVV10": 32, "rev-vdW-DF2": 15, "PBEsol": 26}, "in_plane_intensity_km_per_mol": {"PBEsol": 30}, "bond_Å": {"r²SCAN+rVV10": 1.716, "rev-vdW-DF2": 1.728, "PBEsol": 1.725}, "force_constant_eV_per_Å2": 20.8}, {"assignment": "rock of CH₃ on Si", "at": "C128 C132 C136", "share_percent": 74, "mixed_with": "antisymmetric Si–C stretch of CH₃ on Si (23%)", "modes": 2, "harmonic_per_cm": {"r²SCAN+rVV10": 687, "rev-vdW-DF2": 674, "PBEsol": 666}, "range_per_cm": [660, 692], "harmonic_with_D_per_cm": 544, "normal_intensity_km_per_mol": {"r²SCAN+rVV10": 0.0, "rev-vdW-DF2": 13, "PBEsol": 0.0}, "in_plane_intensity_km_per_mol": {"PBEsol": 0.9}}, {"assignment": "antisymmetric Si–C stretch of CH₃ on Si", "at": "C128 C136", "share_percent": 50, "mixed_with": "rock of CH₃ on Si (42%)", "modes": 1, "harmonic_per_cm": {"r²SCAN+rVV10": 681, "rev-vdW-DF2": 666, "PBEsol": 660}, "harmonic_with_D_per_cm": 548, "normal_intensity_km_per_mol": {"r²SCAN+rVV10": 0.5, "rev-vdW-DF2": 0.3, "PBEsol": 0.5}, "in_plane_intensity_km_per_mol": {"PBEsol": 1.4}, "bond_Å": {"r²SCAN+rVV10": 1.862, "rev-vdW-DF2": 1.874, "PBEsol": 1.867}, "force_constant_eV_per_Å2": 15.1}, {"assignment": "symmetric Si–C stretch of CH₃ on Si", "at": "C128 C132 C136", "share_percent": 68, "mixed_with": "motion of the slab's own bonds (20%)", "coupling_percent": 17, "modes": 1, "harmonic_per_cm": {"r²SCAN+rVV10": 606, "rev-vdW-DF2": 584, "PBEsol": 591}, "harmonic_with_D_per_cm": 550, "normal_intensity_km_per_mol": {"r²SCAN+rVV10": 7.4, "rev-vdW-DF2": 8.8, "PBEsol": 10}, "in_plane_intensity_km_per_mol": {"PBEsol": 6.8}, "bond_Å": {"r²SCAN+rVV10": 1.859, "rev-vdW-DF2": 1.871, "PBEsol": 1.864}, "force_constant_eV_per_Å2": 15.3}], "strongest_left_out_for_their_coupling": ["symmetric Si–O stretch of O on two Si", "skeletal bend at Si on three C and O", "skeletal bend at N on two C and Si"], "agreement": "rev-vdW-DF2's wavenumbers lie a mean 2.8% below r²SCAN+rVV10's, and it agrees on the order of 56 of 56 pairs of bands 20 to 200 cm⁻¹ apart. PBEsol's wavenumbers lie a mean 3.1% below r²SCAN+rVV10's, and it agrees on the order of 56 of 56 pairs of bands 20 to 200 cm⁻¹ apart.", "positions_Å": "Si69 6.28 4.36 12.59; O76 8.22 6.70 13.40; Si91 8.00 7.86 12.34; Si127 8.50 6.68 15.05; C128 9.29 8.28 15.58; H129 10.29 8.42 15.16; H130 8.69 9.16 15.31; H131 9.40 8.27 16.67; C132 6.84 6.50 15.86; H133 6.93 6.47 16.95; H134 6.34 5.59 15.53; H135 6.20 7.35 15.60; C136 9.65 5.28 15.45; H137 9.81 5.24 16.54; H138 10.62 5.42 14.97; H139 9.26 4.31 15.13; C140 6.88 2.75 14.84; N141 5.95 3.58 14.08; C142 4.70 3.65 14.82; H143 7.83 2.62 14.32; H144 6.46 1.76 15.03; H145 7.09 3.22 15.81; H146 4.05 4.46 14.47; H147 4.92 3.84 15.87; H148 4.14 2.70 14.77"}, "difference_spectrum": {"about": "r²SCAN+rVV10's harmonic spectrum of the moving groups alone, after the step less before, for a field along the normal, with Gaussian lines 20 cm⁻¹ wide at half height. These are its largest peaks above 950 cm⁻¹ that come from the bands given, each as the km/mol of one line of the same height. A band that only shifts makes a loss beside a gain, though one of the two can be too low or too weak to be listed. Gases aren't included. Nor are any groups that were held, whose intensities can change by as much or more, as an adsorbate screens or turns them.", "peaks": [{"per_cm": 3137, "gain": 1.2, "mostly": "antisymmetric C–H stretch of CH₃ on N"}, {"per_cm": 3100, "gain": 16, "mostly": "antisymmetric C–H stretch of CH₃ on Si"}, {"per_cm": 3024, "gain": 23, "mostly": "antisymmetric C–H stretch of CH₃ on N"}, {"per_cm": 2981, "gain": 43, "mostly": "symmetric C–H stretch of CH₃ on N"}, {"per_cm": 1518, "gain": 5.2, "mostly": "antisymmetric deformation of CH₃ on N"}, {"per_cm": 1495, "gain": 5.6, "mostly": "antisymmetric deformation of CH₃ on N"}, {"per_cm": 1455, "gain": 7.3, "mostly": "antisymmetric deformation of CH₃ on Si"}, {"per_cm": 1307, "gain": 23, "mostly": "rock of CH₃ on N"}, {"per_cm": 1272, "gain": 14, "mostly": "umbrella of CH₃ on Si"}, {"per_cm": 1093, "gain": 190, "mostly": "antisymmetric Si–O stretch of O on two Si"}, {"per_cm": 1020, "gain": 43, "mostly": "symmetric N–C stretch of CH₃ on N"}]}, "notes": ["No bands were calculated before the step, where the reacting site has only bare atoms."], "run_times": ["r²SCAN+rVV10 relaxation in VASP, after a rough warm-up in PBEsol (148 atoms): 727 s on 32 vCPUs (AMD EPYC).", "r²SCAN+rVV10 force constants and dipole derivatives by finite differences in VASP, after a rough warm-up in PBEsol, 7 runs (148 atoms): 1,615 to 38,989 s each on 32 vCPUs (AMD EPYC, Intel Xeon).", "rev-vdW-DF2 relaxation in VASP, after a rough warm-up in PBEsol (148 atoms): 2,009 s on 16 vCPUs (AMD EPYC).", "rev-vdW-DF2 force constants and dipole derivatives by finite differences in VASP, after a rough warm-up in PBEsol, 4 runs (148 atoms): 4,003 to 10,010 s each on 16 vCPUs (AMD EPYC, Intel Xeon).", "PBEsol relaxation in VASP, after a rough warm-up in PBEsol (148 atoms): 932 s on 16 vCPUs (Intel Xeon).", "PBEsol force constants and dipole derivatives by finite differences in VASP, after a rough warm-up in PBEsol, 4 runs (148 atoms): 2,105 to 3,933 s each on 16 vCPUs (AMD EPYC).", "PBEsol Born charges by perturbation theory in VASP, after a rough warm-up in PBEsol (148 atoms): 4,108 s on 16 vCPUs (AMD EPYC)."]}